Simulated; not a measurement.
{"formula": "LiBaLaTeO6", "space_group": "F-43m", "property": "electric field gradients and quadrupole couplings", "method": {"name": "r²SCAN", "program": "dft", "known_error": "In our tests on 74 crystals, 83 quadrupole couplings of various elements lay typically 10% from the measured ones, and within 25% four times in five, though small ones can be far off."}, "notes": ["The gradients are for atoms at rest. Vzz is the tensor's principal value of largest size. A coupling is the size of eQVzz/h, for the isotope's tabulated quadrupole moment Q (Stone, IAEA, INDC(NDS)-0833, 2021).", "Spin–orbit coupling is left out, which can move the gradients at and beside Te. In our tests it moved some heavy elements' by next to nothing, and Bi's in Bi₂Se₃ by over half.", "The remaining notes are on the crystal's structure and ground state.", "The gap in r²SCAN is typically 20 to 30% too narrow, by our tests."], "structure": {"cell": {"a": 8}, "sites": [["Li", "4a", 0, 0, 0], ["Ba", "4c", 0.25, 0.25, 0.25], ["La", "4d", 0.75, 0.75, 0.75], ["Te", "4b", 0.5, 0.5, 0.5], ["O", "24f", 0.2602, 0, 0]], "relaxed_in": "r²SCAN", "starting_structure": "a calculated one from the Materials Project"}, "values": {"sites": {"Li": {"Vzz_1e21_V_per_m2": 0.0}, "Ba": {"Vzz_1e21_V_per_m2": 0.0}, "La": {"Vzz_1e21_V_per_m2": 0.0}, "Te": {"Vzz_1e21_V_per_m2": 0.0}, "O": {"Vzz_1e21_V_per_m2": 8.53, "asymmetry": 0.62, "Vzz_axis": "along ⟨100⟩ (along its bonds to Li and Te)", "isotope": "17O", "quadrupole_coupling_size_MHz": 5.28, "highest_NQR_line_MHz": 1.49}}}, "ground_state": {"method": "r²SCAN", "program": "dft", "energy_above_hull_meV_per_atom": 23, "magnetic_order": "none"}, "notes_on_the_results": {"notes": ["By Löwdin's projections, O's p orbital along the axis of Vzz holds 1.55 electrons, and the two across it 1.75 each on average. These counts move charge from anions to cations, so they compare only between sites with like neighbours, and to about 0.03 electron. In our tests such counts followed large changes of a gradient, but not always those of about 10%."]}, "run_times": {"this_property": ["r²SCAN single point with electric field gradients (10 atoms, 7×7×7 k-mesh): 12 s on 4 vCPUs (Intel Xeon).", "r²SCAN single point (10 atoms, 7×7×7 k-mesh): 11 s on 4 vCPUs (Intel Xeon).", "Together these used 92 vCPU-seconds."]}}